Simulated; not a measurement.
{"formula": "LuCr4Al8", "space_group": "I4/mmm", "property": "Bader charges", "method": {"name": "r²SCAN, with Bader's analysis of the density", "program": "our DFT code", "known_error": "In our tests on over 100 crystals, our DFT code's and VASP's mean charges of an element differed by 0.01 e in the median, and by about 0.3 e at most, in perchlorates, where our DFT code's match a calculation with all the electrons."}, "notes": ["Sites are numbered by element in the order of the structure's list, and are given only where an element's atoms differ by 0.05 e or more.", "A Bader charge is not an oxidation state: in a salt it's usually smaller, and in an alloy it also counts how the atoms share the space.", "Our own script averages the atoms' charges, and gives any maximum of the density on a bond between two like atoms of a non-metal or metalloid to those atoms.", "Electrons between the atoms, as in an electride, count as an atom's unless the density has a maximum there.", "The remaining notes are on the crystal's structure and ground state.", "r²SCAN puts the magnetic metals Cr, Fe and Co too low in energy beside many of their compounds, so one that has been made can seem unstable, most of all where that element is among its competing phases.", "r²SCAN can give a metal moments that are too large, or that the real one lacks, and can choose the wrong order."], "values": {"mean_charges_e": {"Lu": 1.56, "Cr": -0.59, "Al": 0.1}, "charges_of_unlike_sites_e": {"Al1": 0.17, "Al2": 0.03}, "mean_basin_volumes_Å3": {"Lu": 15.8, "Cr": 16.8, "Al": 15.6}}, "structure": {"cell": {"a": 8.958, "c": 5.175}, "sites": [["Lu", "2a", 0, 0, 0], ["Cr", "8f", 0.25, 0.25, 0.25], ["Al", "8i", 0.3475, 0, 0], ["Al", "8j", 0.2759, 0.5, 0]], "relaxed_in": "r²SCAN", "starting_structure": "a calculated one from the Materials Project"}, "ground_state": {"method": "r²SCAN", "program": "our DFT code", "energy_above_hull_meV_per_atom": 8, "magnetic_order": "antiferromagnetic"}, "run_times": {"this_property": ["Our DFT code, r²SCAN single point with Bader charges (26 atoms, 250 k-points, spin-polarised): 60 s on 16 vCPUs (AMD EPYC)."]}}